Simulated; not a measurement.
{"formula": "YVO4", "space_group": "I4_1/a", "property": "point defect", "of": {"defect": "Mo on V's site"}, "method": {"name": "DD-RSH-CAM supercell at one k-point, with the atoms held where r²SCAN left them after a search in PBEsol, and corrected for its size", "program": "VASP 6.6.1, with our DFT code for the band gap and the permittivities, and pydefect 0.10.1 for the correction", "known_error": "Seventeen donors' levels were 0.19 eV from measured ones on average, but the six deeper than 0.1 eV were 0.4 off and the worst 1.7."}, "notes": ["Charges from +1 to −1 were calculated, in a supercell of 60 atoms whose images lie 9.7 Å apart. There, at one mean-value k-point, away from Γ, VASP relaxed seven defect structures with PBEsol, and then, with r²SCAN, the best at each charge that the defect held. A relaxation stops, often at its first step in the second functional, once it is predicted to gain under 4 meV more in the first or 8 meV in the second, and that gain is counted. One that runs out of steps may have up to 50 meV left. The size correction (after Kumagai and Oba) uses a static permittivity of 12.0 to 17.4 by axis.", "VASP then ran DD-RSH-CAM on three of the defect's structures and on the perfect cell, with the atoms held. Those are the states that were stable in r²SCAN or might become so, and the hybrid hasn't tested any other charge. The valence-band top is the perfect cell's highest level, moved by r²SCAN's step from its k-point to the true top, and the gap of 5.7 eV is DD-RSH-CAM's by our DFT code. DD-RSH-CAM's share of exact exchange falls from 100% at short range to 22% at long range, which is the inverse of the crystal's electronic permittivity, and is half way between at 0.3 Å. Where a band edge is made of d levels whose shell isn't full, DD-RSH-CAM's gap can be far too wide: by 1 to 3 eV in the monoxides from MnO to NiO (Liu et al., 2020, J. Phys.: Condens. Matter 32, 015502). In our tests it is 0.7 eV too wide in TiO₂, whose shell is empty, and in LiCoO₂, whose cobalt has no moment, it is 6.5 eV where HSE06 gives 4.2.", "Only the nearest neighbours are listed, so longer bonds may be left out.", "The remaining notes are on the crystal's structure and ground state.", "A real form can lie above another if it is made at high pressure or temperature. DFT can also misrank two forms, as r²SCAN puts rutile above anatase, and hcp Co above bcc.", "In our tests on thirteen oxides of pentavalent V, the gap in r²SCAN was from 13% narrower than the measured one to 30% wider, and more often wider."], "caution": "Some of these results are doubtful; see the notes after them.", "values": {"host_band_gap_eV": 5.71, "stable_charges": [1, 0], "transition_levels": [{"charges": "+1/0", "above_valence_band_eV": 3.96, "below_conduction_band_eV": 1.75}]}, "structure": {"origin_choice": 2, "cell": {"a": 5.028, "c": 11.203}, "sites": [["Y", "4a", 0, 0.25, 0.125], ["V", "4b", 0, 0.25, 0.625], ["O", "16f", 0.1446, 0.0034, 0.2946]], "relaxed_in": "r²SCAN", "starting_structure": "a calculated one from the Materials Project"}, "ground_state": {"method": "r²SCAN", "program": "our DFT code", "energy_above_hull_meV_per_atom": 24, "magnetic_order": "none"}, "notes_on_the_results": {"notes": ["As the Fermi level rises through the gap, the defect's charge goes from +1 to 0. (+1/0) lies 3.96 eV above the valence-band top and 1.75 eV below the conduction-band bottom. No negative state was found to be stable in the gap.", "Counting from the valence-band top, the study from r²SCAN's energies, in HSE06's gap of 4.4 eV, has (+1/0) at 3.48 eV. That puts (+1/0) 0.92 eV below HSE06's conduction-band bottom.", "At a charge of +1, it has 4 O at 1.77 Å, where V had 4 O at 1.72 Å. At a charge of 0, with one unpaired electron and 83% of the atoms' spin on one Mo, it has 4 O at 1.82 Å, where V had 4 O at 1.72 Å.", "At a charge of 0, DD-RSH-CAM leaves a force of 0.9 eV/Å, net of any in the perfect cell, on an atom, so that state might gain up to some tenths of an eV by relaxing.", "Where Mo has a partly filled d or f shell, its levels are less sure, since its structures and spins are r²SCAN's, and a hybrid too can misplace such a shell. At a charge of −1 the extra electrons spread widely from each of the search's usual starting structures that settled in PBEsol, whose conduction band lies too low. A DX centre isn't ruled out.", "The remaining notes are on the crystal's structure and ground state.", "The crystal lies 24 meV per atom above another structure of this formula, a measured one (COD 9009764) in space group I4_1/amd."]}, "run_times": {"this_property": ["Our DFT code, r²SCAN DFPT permittivity and Born charges with their ground state (12 atoms, 75 k-points, further k-points of its own for the field's response): 6 s on 16 vCPUs (AMD EPYC).", "Our DFT code, RPA@r²SCAN dielectric matrix at one q-point with its ground state (12 atoms, 9 k-points, 1,271 empty bands, 150 eV screening cutoff): 18 s on 16 vCPUs (AMD EPYC).", "Our DFT code, DD-RSH-CAM single point (12 atoms, 32 k-points): 17 s on 16 vCPUs (AMD EPYC).", "Our DFT code, DD-RSH-CAM's screened stand-in single point with band energies (12 atoms, 32 k-points, bands at 2 k-points): 28 s on 16 vCPUs (AMD EPYC).", "Our DFT code, r²SCAN single point (12 atoms, 75 k-points): 4 s on 4 vCPUs (Intel Xeon 6975P-C).", "Our DFT code, HSE06 single point with band energies (12 atoms, 32 k-points, bands at 2 k-points): 19 s on 16 vCPUs (Intel Xeon).", "Our DFT code, r²SCAN single point with band energies (12 atoms, 128 k-points, bands at 4 k-points): 6 s on 4 vCPUs (AMD EPYC).", "Our DFT code, r²SCAN DFPT Γ-point phonons, permittivity and Born charges with their ground state (12 atoms, 75 k-points, further k-points of its own for the field's response): 27 s on 4 vCPUs (Intel Xeon 6975P-C).", "pydefect, finite-size charge corrections, 9 runs: 2 to 3 s each on 4 vCPUs (AMD EPYC), summing to 20 s.", "Its runs, timed or not, include those on the perfect crystal, and the semilocal search for the defect's structures."]}}